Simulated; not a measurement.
{"formula": "Ca2Sn2Se5", "space_group": "Cmc2_1", "property": "orbital make-up of the electronic states", "method": {"name": "r²SCAN+rVV10, with Löwdin's projections of the states", "program": "our DFT code", "known_error": "In our tests on 61 crystals, our DFT code and VASP agreed within 0.05 eV on a centre and 1 point on a share nine times in ten, but another choice of orbitals often changes a share by 10 to 60% of itself, and typically moves a centre by 0.1 eV, or by 0.3 for an early metal's d and 0.7 for a metal's p."}, "notes": ["Our DFT code projects the states on free atoms' orbitals, made orthogonal by Löwdin's method, and our own script averages over energy, so counts and shares are approximate.", "A shell's centre is the mean energy of the middle 80% of its filled states, over all its element's atoms, and its marks are the means around their 10% and 90% points. Its count includes its share of the bonds, so a formally empty shell has one too.", "Energies are from the valence-band top, and states are counted down to −17 eV. A shell may have gaps between its marks, so its centre is a mean and needn't be a level. Weight in a distant band can pull a mark far out, and the centre too.", "The shares of the highest filled and the lowest empty state are means over any states that are degenerate with them. Those within 0.3 eV can differ, since a flatter band nearby can outweigh that state.", "The rest of the states lies in shells that aren't named, such as most elements' outer s, or in no orbital, as between the atoms. Most metals' empty p shells aren't projected on, so their neighbours' counts and shares take in part of that weight.", "The empty d shell of Ca is projected on for the shares, and not for the counts.", "The d shell of Ca is wide enough to take in part of the neighbours' states, so its weight in the filled states can be too high.", "These states are calculated without spin–orbit coupling, which would split Se 4p and Sn 5p."], "caution": "The crystal's structure or ground state is in some doubt; see the notes after the results.", "values": {"filled_shells": {"Sn 5s": {"electrons_per_atom": 1.6, "centre_eV": -6.78, "lower_mark_eV": -12.2, "upper_mark_eV": -0.9}, "Sn 5p": {"electrons_per_atom": 1.9, "centre_eV": null, "lower_mark_eV": null, "upper_mark_eV": -1.9}, "Se 4p": {"electrons_per_atom": 4.8, "centre_eV": -2.78, "lower_mark_eV": -5.2, "upper_mark_eV": -1.3}}, "shares_within_0.3_eV_of_the_valence_band_top_percent": {"Se 4p": 61, "Sn 5s": 21, "Sn 5p": 8, "Ca 3d": 6, "the rest": 4}, "shares_within_0.3_eV_of_the_conduction_band_bottom_percent": {"Se 4p": 44, "Sn 5s": 29, "Sn 5p": 13, "Ca 3d": 2, "the rest": 12}, "shares_of_the_highest_filled_state_percent": {"Se 4p": 61, "Sn 5s": 22, "Sn 5p": 8, "Ca 3d": 6, "the rest": 3}, "shares_of_the_lowest_empty_state_percent": {"Se 4p": 42, "Sn 5s": 31, "Sn 5p": 13, "Ca 3d": 2, "the rest": 13}}, "structure": {"cell": {"a": 4.035, "b": 19.067, "c": 12.669}, "sites": [["Ca", "4a", 0, 0.1253, 0], ["Ca", "4a", 0, 0.1376, 0.3435], ["Sn", "4a", 0, 0.2086, 0.6357], ["Sn", "4a", 0, 0.4529, 0.2449], ["Se", "4a", 0, 0.0281, 0.6182], ["Se", "4a", 0, 0.2833, 0.9807], ["Se", "4a", 0, 0.334, 0.3321], ["Se", "4a", 0, 0.3507, 0.6672], ["Se", "4a", 0, 0.4732, 0.9068]], "relaxed_in": "r²SCAN+rVV10", "starting_structure": "a calculated one from the Open Quantum Materials Database"}, "ground_state": {"method": "r²SCAN+rVV10", "program": "our DFT code", "energy_above_hull_meV_per_atom": 96, "magnetic_order": "none"}, "notes_on_the_results": {"notes": ["Part of Sn 5p lies far down, among the s bands, which pull its lower mark down to −13.2 eV, and can pull its centre too, which comes out at −5.06 eV, so neither is given as a value.", "The remaining notes are on the crystal's structure and ground state.", "In r²SCAN+rVV10, a gap as narrow as this crystal's is often half the real one, or less."]}, "run_times": {"this_property": ["Our DFT code, r²SCAN+rVV10 single point with density of states, 2 runs (18 atoms, 192 k-points, 980-point k-mesh for the density of states): 2.5 min each on 16 vCPUs (AMD EPYC).", "Of these, the runs added for the analysis of the shells (methods run: r²SCAN+rVV10) used 41 vCPU-minutes.", "Of these, the runs added for the analysis of the band edges (methods run: r²SCAN+rVV10) used 41 vCPU-minutes.", "A calculation may also rest on runs that weren't added for it."]}}